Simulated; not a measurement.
{"formula": "La3Se4", "space_group": "I-43d", "property": "pair of antisites", "of": {"defect": "La and Se on each other's sites", "charge": 0}, "method": {"name": "r²SCAN+rVV10 supercell, relaxed in a fixed cell", "program": "dft", "known_error": "It wasn't checked against measurement; in our tests larger cells changed it by up to 0.52 eV, and may change it by more where the two atoms aren't neighbours or leave their sites."}, "notes": ["Two nearby atoms of unlike elements, from among La and Se, were exchanged in a supercell of 56 atoms that repeats every 12.8 Å, and all atoms were relaxed in the fixed cell."], "structure": {"cell": {"a": 9.057}, "sites": [["La", "12a", 0.375, 0, 0.25], ["Se", "16c", 0.0752, 0.0752, 0.0752]], "relaxed_in": "r²SCAN+rVV10", "starting_structure": "a measured one from the Crystallography Open Database"}, "values": {"energy_to_exchange_two_nearby_atoms_eV": 6.01}, "ground_state": {"method": "r²SCAN+rVV10", "program": "dft", "energy_above_hull_meV_per_atom": 6, "magnetic_order": "none"}, "notes_on_the_results": {"notes": ["The cheapest pair is La–Se (3.06 Å), whose exchange takes 6.01 eV.", "The mean distance to the atoms that were nearest to each site goes from 3.14 to 3.50 Å with Se on La's site (7 Se and 1 La, which end at 2.63 to 4.36 Å) and from 3.14 to 3.23 Å with La on Se's site (1 Se and 5 La, which end at 2.63 to 3.54 Å). Those atoms are each site's nearest before the swap, and needn't be so afterwards. The distances that shorten by 0.4 Å or more, to under 3.6 Å, are 1 La–Se from 3.06 to 2.63 Å, 1 La–Se from 4.24 to 3.06 Å, 1 La–Se from 3.92 to 3.15 Å and 1 La–Se from 4.24 to 3.17 Å. In all, 1 Se and 1 La move by 0.7 to 1.1 Å.", "One Se lies 6.5 Å away, about as far as the supercell reaches, yet its bond to one La, which is 4.2 Å from the defect, goes from 3.22 to 3.45 Å. So the distortion may be that of the defect and its copies together, and a lone one's may differ. A learned potential (PET-OMat) gave DFT its first guesses, and found no other low minimum by pushing the atoms around this pair, leaving aside any in which it goes back. Also relaxed: La–Se (3.22 Å), 0.11 eV higher. The relaxation kept any symmetry that the pair has, which may be all that stops its atoms from going back."]}, "run_times": {"this_property": ["The learned potential PET-OMat, relaxations of a supercell with an antisite pair (56 atoms, 2 defect positions): 43 s on 16 vCPUs (AMD EPYC).", "r²SCAN+rVV10 relaxation in a fixed cell, 3 runs (56 atoms, 16 k-points): from 91 s (4 steps) to 6.3 min (11 steps) on 16 vCPUs, summing to 9.5 min.", "r²SCAN+rVV10 single point, 3 runs: from 18 s (14 atoms, 500 k-points) to 9.6 min (56 atoms, 5×5×5 k-mesh) on 16 vCPUs (Intel Xeon), summing to 18 min.", "r²SCAN+rVV10 single point (14 atoms, 4×4×4 k-mesh): 23 s on 4 vCPUs (Intel Xeon).", "Together these used 7.6 vCPU-hours.", "Its runs, timed or not, include those on the perfect crystal."]}}